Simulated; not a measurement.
{"series": "Ions by the loss of NMe2 from MCp(NMe2)2, in the gas", "what_changes": "the central atom, M", "about": "These values are gathered from the members' own records, and the series may have further members that aren't given here. A pair of members is compared in the methods that have both. The methods disagree on it if two put it in opposite orders, each by more than any stated margin, and it's otherwise too close to tell if one is within that margin. Signs are counted likewise. A percentage is null where the mean size is within the margin. Agreement between methods doesn't show that they're right.", "quantities": [{"quantity": "the threshold at 0 K of dissociative attachment, with the electron on what is lost, in eV", "methods_and_checks": ["A threshold is the least energy that an electron has to bring for the parts at rest, with no barrier or resonance calculated, and a negative one means that the step gives out energy. Single points in PySCF, in a triple-zeta basis with diffuse functions (quadruple zeta for CCSD(T)), on ωB97X-D3(BJ) structures, with a shared spin–orbit shift and, unless the value is vertical, zero-point energy. A member may never have been made. Each ion has the lowest form that any start reached. Other isomers weren't searched for, and may lie lower. Thresholds of attachment aren't checked against measurements."], "members": [{"member": "e⁻ + ZrCp(NMe2)2 → ZrCp(NMe2) + NMe2⁻", "ωB97M-V": 3.41, "PBE0-D3(BJ)": 3.28, "r²SCAN-D4": 3.2, "B2GP-PLYP-D3(BJ)": 3.48}, {"member": "e⁻ + HfCp(NMe2)2 → HfCp(NMe2) + NMe2⁻", "note": "In ωB97M-V, HfCp(NMe2) is a mixture of spins (⟨S²⟩ is 0.33, against 0.00 for a pure singlet), and no energy is corrected for that.", "ωB97M-V": 3.41, "PBE0-D3(BJ)": 3.5, "r²SCAN-D4": 3.51, "B2GP-PLYP-D3(BJ)": 3.62}], "agreement": {"margin": 0.05, "all methods": {"on_each_member's_sign": {"agree": 2, "disagree": 0}, "on_each_pair's_order": {"agree": 0, "disagree": 0, "too_close_to_tell": 1}}, "PBE0-D3(BJ) against ωB97M-V": {"on_each_member's_sign": {"agree": 2, "disagree": 0}, "on_each_pair's_order": {"agree": 0, "disagree": 0, "too_close_to_tell": 1}, "mean_difference": -0.02, "mean_absolute_difference_as_percent_of_the_mean_size": 3.2, "mean_absolute_difference_in_changes_between_members_as_percent_of_their_mean_size": null}, "r²SCAN-D4 against ωB97M-V": {"on_each_member's_sign": {"agree": 2, "disagree": 0}, "on_each_pair's_order": {"agree": 0, "disagree": 0, "too_close_to_tell": 1}, "mean_difference": -0.055, "mean_absolute_difference_as_percent_of_the_mean_size": 4.5, "mean_absolute_difference_in_changes_between_members_as_percent_of_their_mean_size": null}, "B2GP-PLYP-D3(BJ) against ωB97M-V": {"on_each_member's_sign": {"agree": 2, "disagree": 0}, "on_each_pair's_order": {"agree": 0, "disagree": 0, "too_close_to_tell": 1}, "mean_difference": 0.14, "mean_absolute_difference_as_percent_of_the_mean_size": 4.1, "mean_absolute_difference_in_changes_between_members_as_percent_of_their_mean_size": null}}}, {"quantity": "the threshold at 0 K of dissociative ionisation, in eV", "methods_and_checks": ["A threshold is the least energy that an electron has to bring for the parts at rest, with no barrier or resonance calculated, and a negative one means that the step gives out energy. Single points in PySCF, in a triple-zeta basis with diffuse functions (quadruple zeta for CCSD(T)), on ωB97X-D3(BJ) structures, with a shared spin–orbit shift and, unless the value is vertical, zero-point energy. A member may never have been made. Each ion has the lowest form that any start reached. Other isomers weren't searched for, and may lie lower. The check that follows covers only the members that are marked as within it. On 16 measured thresholds of dissociative ionisation (of halomethanes, three hydrides and three carbonyls), ωB97M-V is off by a mean of 0.25 eV (2.1%), which passes the limit of 3% that was set beforehand, as do its trends."], "members": [{"member": "e⁻ + ZrCp(NMe2)2 → ZrCp(NMe2)⁺ + NMe2 + 2 e⁻", "ωB97M-V": 9.05, "PBE0-D3(BJ)": 8.88, "r²SCAN-D4": 8.82, "B2GP-PLYP-D3(BJ)": 9.11}, {"member": "e⁻ + HfCp(NMe2)2 → HfCp(NMe2)⁺ (rearranged) + NMe2 + 2 e⁻", "note": "HfCp(NMe2)⁺ has 1 new Hf–C contact at a bonding distance (2.59 Å) and 1 new Hf–H contact at a bonding distance (2.31 Å). So this value isn't comparable with an intact ion's.", "ωB97M-V": 9.41, "PBE0-D3(BJ)": 9.23, "r²SCAN-D4": 9.24, "B2GP-PLYP-D3(BJ)": 9.44}], "agreement": {"margin": 0.05, "all methods": {"on_each_member's_sign": {"agree": 2, "disagree": 0}, "on_each_pair's_order": {"agree": 1, "disagree": 0}}, "PBE0-D3(BJ) against ωB97M-V": {"on_each_member's_sign": {"agree": 2, "disagree": 0}, "on_each_pair's_order": {"agree": 1, "disagree": 0}, "mean_difference": -0.175, "mean_absolute_difference_as_percent_of_the_mean_size": 1.9, "mean_absolute_difference_in_changes_between_members_as_percent_of_their_mean_size": 2.8}, "r²SCAN-D4 against ωB97M-V": {"on_each_member's_sign": {"agree": 2, "disagree": 0}, "on_each_pair's_order": {"agree": 1, "disagree": 0}, "mean_difference": -0.2, "mean_absolute_difference_as_percent_of_the_mean_size": 2.2, "mean_absolute_difference_in_changes_between_members_as_percent_of_their_mean_size": 16.7}, "B2GP-PLYP-D3(BJ) against ωB97M-V": {"on_each_member's_sign": {"agree": 2, "disagree": 0}, "on_each_pair's_order": {"agree": 1, "disagree": 0}, "mean_difference": 0.045, "mean_absolute_difference_as_percent_of_the_mean_size": 0.5, "mean_absolute_difference_in_changes_between_members_as_percent_of_their_mean_size": 8.3}}}, {"quantity": "the threshold at 0 K of dissociative attachment, with the electron on what remains, in eV", "methods_and_checks": ["A threshold is the least energy that an electron has to bring for the parts at rest, with no barrier or resonance calculated, and a negative one means that the step gives out energy. Single points in PySCF, in a triple-zeta basis with diffuse functions (quadruple zeta for CCSD(T)), on ωB97X-D3(BJ) structures, with a shared spin–orbit shift and, unless the value is vertical, zero-point energy. A member may never have been made. Each ion has the lowest form that any start reached. Other isomers weren't searched for, and may lie lower. Thresholds of attachment aren't checked against measurements."], "members": [{"member": "e⁻ + ZrCp(NMe2)2 → ZrCp(NMe2)⁻ + NMe2", "note": "The methods disagree on the spin of ZrCp(NMe2)⁻: the doublet is lower in ωB97M-V, by up to 0.14 eV. The relaxed ZrCp(NMe2)⁻ is taken as the quartet in every method.", "ωB97M-V": 3.66, "PBE0-D3(BJ)": 3.32, "r²SCAN-D4": 3.19, "B2GP-PLYP-D3(BJ)": 3.73}, {"member": "e⁻ + HfCp(NMe2)2 → HfCp(NMe2)⁻ + NMe2", "note": "In the reference determinant of B2GP-PLYP-D3(BJ), HfCp(NMe2)⁻ is a mixture of spins (⟨S²⟩ is 0.97, against 0.75 for a pure doublet), which makes B2GP-PLYP-D3(BJ) less sure.", "ωB97M-V": 3.6, "PBE0-D3(BJ)": 3.57, "r²SCAN-D4": 3.52, "B2GP-PLYP-D3(BJ)": 3.75}], "agreement": {"margin": 0.05, "all methods": {"on_each_member's_sign": {"agree": 2, "disagree": 0}, "on_each_pair's_order": {"agree": 0, "disagree": 1}}, "PBE0-D3(BJ) against ωB97M-V": {"on_each_member's_sign": {"agree": 2, "disagree": 0}, "on_each_pair's_order": {"agree": 0, "disagree": 1}, "mean_difference": -0.185, "mean_absolute_difference_as_percent_of_the_mean_size": 5.1, "mean_absolute_difference_in_changes_between_members_as_percent_of_their_mean_size": 516.7}, "r²SCAN-D4 against ωB97M-V": {"on_each_member's_sign": {"agree": 2, "disagree": 0}, "on_each_pair's_order": {"agree": 0, "disagree": 1}, "mean_difference": -0.275, "mean_absolute_difference_as_percent_of_the_mean_size": 7.6, "mean_absolute_difference_in_changes_between_members_as_percent_of_their_mean_size": 650.0}, "B2GP-PLYP-D3(BJ) against ωB97M-V": {"on_each_member's_sign": {"agree": 2, "disagree": 0}, "on_each_pair's_order": {"agree": 0, "disagree": 0, "too_close_to_tell": 1}, "mean_difference": 0.11, "mean_absolute_difference_as_percent_of_the_mean_size": 3.0, "mean_absolute_difference_in_changes_between_members_as_percent_of_their_mean_size": 133.3}}}]}